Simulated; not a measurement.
{"series": "CH2C(O)CHC(C)O*, on the clean faces of conductors", "what_changes": "the face", "about": "These values are gathered from the members' own records, and the series may have further members that aren't given here. A pair of members is compared in the methods that have both. The methods disagree on it if two put it in opposite orders, each by more than any stated margin, and it's otherwise too close to tell if one is within that margin. Signs are counted likewise. A percentage is null where the mean size is within the margin. Agreement between methods doesn't show that they're right.", "quantities": [{"quantity": "the energy of 5 CH4(g) + 2 H2O(g) → CH2C(O)CHC(C)O* + 10.5 H2(g), in eV", "methods_and_checks": ["Plane-wave PAW DFT. rev-vdW-DF2 made the structures and vibrations, from starts that learned potentials proposed, and r²SCAN+rVV10, optB88-vdW and RPBE are single points on those structures. optB88-vdW is close kin to rev-vdW-DF2, so their agreement shows little, and RPBE has no dispersion, so it binds large fragments too weakly. A star marks what is adsorbed. Each fragment is alone in its cell on a clean face, where a film that grows is crowded and rough. Energies are electronic, with no zero-point energy unless they say so. Against 9 binding energies of H, O and small molecules on Ru, Rh and Ir, derived from measurements, the mean absolute error was 0.33 eV (29% of the mean size) in rev-vdW-DF2, 0.49 (43%) in r²SCAN+rVV10, 0.33 (29%) in optB88-vdW and 0.29 (25%) in RPBE. In rev-vdW-DF2, all of them were too strong. RPBE's error is mostly that of NH₃ and two alkanes, which it binds too weakly or not at all. In rev-vdW-DF2, 7 differences between them of over 0.2 eV (0.61 on average) were 25% off, and 100% had the right sign. So rev-vdW-DF2 missed our pass mark (0.2 eV and 25%, with differences under 50% off and 85% right in sign). Trends between faces are barely tested. No measured case had a halogen, a precursor or a large ligand, or was on Mo or a compound."], "members": [{"member": "Co(0001)", "note": "It changes the cell's moment by -2.6 μB in rev-vdW-DF2, but by -0.3 in r²SCAN+rVV10, so their magnetic states may differ.", "rev-vdW-DF2": 6.25, "r²SCAN+rVV10": 6.97, "optB88-vdW": 6.29, "RPBE": 9.09}, {"member": "Mo(111)", "rev-vdW-DF2": 3.02, "r²SCAN+rVV10": 3.49, "optB88-vdW": 3.06, "RPBE": 5.49}, {"member": "Mo(321)", "rev-vdW-DF2": 2.6, "r²SCAN+rVV10": 3.05, "optB88-vdW": 2.6, "RPBE": 5.26}, {"member": "Rh(100)", "rev-vdW-DF2": 5.14, "r²SCAN+rVV10": 5.61, "optB88-vdW": 5.13, "RPBE": 7.45}, {"member": "Rh(211)", "rev-vdW-DF2": 5.07, "r²SCAN+rVV10": 5.49, "optB88-vdW": 5.04, "RPBE": 7.57}, {"member": "Ru(0001)", "rev-vdW-DF2": 5.11, "r²SCAN+rVV10": 5.58, "optB88-vdW": 5.13, "RPBE": 7.66}, {"member": "Ru(10-11)", "rev-vdW-DF2": 4.3, "r²SCAN+rVV10": 4.73, "optB88-vdW": 4.4, "RPBE": 7.03}], "agreement": {"margin": 0.05, "all methods but RPBE": {"on_each_member's_sign": {"agree": 7, "disagree": 0}, "on_each_pair's_order": {"agree": 19, "disagree": 0, "too_close_to_tell": 2}}, "all methods": {"on_each_member's_sign": {"agree": 7, "disagree": 0}, "on_each_pair's_order": {"agree": 18, "disagree": 1, "too_close_to_tell": 2}}, "r²SCAN+rVV10 against rev-vdW-DF2": {"on_each_member's_sign": {"agree": 7, "disagree": 0}, "on_each_pair's_order": {"agree": 19, "disagree": 0, "too_close_to_tell": 2}, "mean_difference": 0.49, "mean_absolute_difference_as_percent_of_the_mean_size": 10.9, "mean_absolute_difference_in_changes_between_members_as_percent_of_their_mean_size": 6.2}, "optB88-vdW against rev-vdW-DF2": {"on_each_member's_sign": {"agree": 7, "disagree": 0}, "on_each_pair's_order": {"agree": 19, "disagree": 0, "too_close_to_tell": 2}, "mean_difference": 0.0229, "mean_absolute_difference_as_percent_of_the_mean_size": 0.8, "mean_absolute_difference_in_changes_between_members_as_percent_of_their_mean_size": 3.3}, "RPBE against rev-vdW-DF2": {"on_each_member's_sign": {"agree": 7, "disagree": 0}, "on_each_pair's_order": {"agree": 18, "disagree": 1, "too_close_to_tell": 2}, "mean_difference": 2.58, "mean_absolute_difference_as_percent_of_the_mean_size": 57.4, "mean_absolute_difference_in_changes_between_members_as_percent_of_their_mean_size": 14.2}}}]}